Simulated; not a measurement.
{"formula": "W2Ga3Al4", "space_group": "C2/m", "property": "relaxed structure and formation energy", "method": {"name": "r²SCAN", "program": "our DFT code", "known_error": "On alloys and other crystals with few anions or none in our tests, it missed measured formation enthalpies by 0.05 eV per atom and volumes by 1.5% on average. Its competing phases and elements may have used any of our builds. Put on one zero, their energies agreed within 0.13 meV per atom in nine of ten, but about one magnetic run in fifty ended in another state."}, "notes": ["A learned potential took the relaxation's first steps, and DFT finished it. No distortion of lower symmetry was looked for, except any that an order of spins or orbitals brings, so the crystal may be unstable against one.", "The values with spin–orbit coupling rest on a further run, with no atom moved. All the others leave it out. In our tests on six compounds, our DFT code and VASP differed by 0.01 eV per atom on average in the coupling's effect on the formation energy.", "The hull is built from a list of measured and predicted phases of these elements, in the same method. Most of those were relaxed by a learned potential and then loosely by DFT, which in a few left the potential's cell as it was.", "In our tests the cohesive energies of 22 transition metals missed by 0.4 eV per atom on average, and a compound carries its elements' errors in proportion.", "The states at the Fermi level are averaged over about 0.1 eV.", "A label such as Ga1 counts that element's sites, in the structure's order.", "The formation energy is relative to bcc W, α-Ga and fcc Al.", "Our list of phases has no other structure of this formula, so none was compared."], "values": {"formation_energy_eV_per_atom": -0.055, "energy_above_hull_meV_per_atom": 98, "cohesive_energy_eV_per_atom": 4.37, "band_gap_eV": 0.0, "states_at_fermi_level_per_eV_per_atom": 0.25, "unenhanced_sommerfeld_coefficient_mJ_per_K2_per_mol_of_atoms": 0.58, "density_g_per_cm3": 8.41, "volume_Å3_per_atom": 15.03, "magnetic_order": "none", "formation_energy_with_spin_orbit_eV_per_atom": -0.04, "band_gap_with_spin_orbit_eV": 0.0, "states_at_fermi_level_with_spin_orbit_per_eV_per_atom": 0.24, "dimensions_of_bonding": 3, "is_polar": false, "nearest_neighbours_Å": {"W–Ga": 2.59, "Ga–Ga": 2.63, "Al–Al": 2.64}, "neighbours": {"W": "5 Ga (2 at 2.59, 2 at 2.82 and 1 at 2.87 Å) and 7 Al at 2.76 to 2.86 Å [cuboctahedron]", "Ga1": "4 W at 2.59 Å and 8 Al (6 at 2.81 and 2 at 2.90 Å) [cuboctahedron]", "Ga2": "3 Ga (2 at 2.63 and 1 at 2.95 Å), 6 Al at 2.74 to 2.96 Å and 3 W (2 at 2.82 and 1 at 2.87 Å) [cuboctahedron]", "Al1": "3 Al (2 at 2.64 and 1 at 2.90 Å), 6 Ga at 2.74 to 2.95 Å and 3 W (2 at 2.81 and 1 at 2.85 Å) [cuboctahedron]", "Al2": "4 Al (2 at 2.64 and 2 at 2.66 Å), 4 W (2 at 2.76, 1 at 2.79 and 1 at 2.86 Å) and 4 Ga (3 at 2.81 and 1 at 2.96 Å) [cuboctahedron]"}, "shortest_distances_of_other_pairs_Å": {"W–W": 3.64}, "lowest_mixture_of_other_formulas": [{"formula": "WAl3", "space_group": "C2/m", "share_of_atoms": 0.5, "formation_energy_eV_per_atom": -0.199, "structure_is_by_analogy": true}, {"formula": "WGa4", "space_group": "Im-3m", "share_of_atoms": 0.417, "formation_energy_eV_per_atom": -0.091, "structure_is_by_analogy": true}, {"formula": "WAl5", "space_group": "P6_322", "share_of_atoms": 0.083, "formation_energy_eV_per_atom": -0.18, "structure_is_from": "the Materials Project"}], "energy_above_that_mixture_meV_per_atom": 98}, "structure": {"cell": {"a": 9.186, "b": 3.639, "c": 8.677, "beta": 111.15}, "sites": [["W", "4i", 0.348, 0, 0.7908], ["Ga", "2a", 0, 0, 0], ["Ga", "4i", 0.3289, 0, 0.4532], ["Al", "4i", 0.0154, 0, 0.6721], ["Al", "4i", 0.3274, 0, 0.1116]], "relaxed_in": "r²SCAN", "before_relaxation": {"source": "a calculated one from the Alexandria database", "space_group": "C2/m", "cell": {"a": 9.265, "b": 3.649, "c": 8.794, "beta": 110.99}, "sites": [["W", "4i", 0.3461, 0, 0.7888], ["Ga", "2a", 0, 0, 0], ["Ga", "4i", 0.3297, 0, 0.4536], ["Al", "4i", 0.0156, 0, 0.6738], ["Al", "4i", 0.3278, 0, 0.1111]]}}, "notes_on_the_results": {"notes": ["No lower state came from starting with parallel or opposed spins."]}, "run_times": {"relaxation_and_ground_state": ["The learned potential PET-MAD, first guess at the structure, which DFT may not use (9 atoms): 14 s on 4 vCPUs (AMD EPYC).", "Our DFT code, r²SCAN single point, 8 runs (9 atoms): from 9 s (100 k-points, spin-polarised) to 28 s (240 k-points, spin-polarised, light settings) on 4 vCPUs, summing to 2.0 min.", "Our DFT code, r²SCAN single point, 5 runs: from 9 s to 21 s (both of those: 18 atoms, 120 k-points, spin-polarised, light settings) on 16 vCPUs, summing to 66 s.", "Our DFT code, r²SCAN relaxation, 2 runs (9 atoms): 11 s (675 k-points, 6 steps) and 12 s (288 k-points, 11 steps) on 16 vCPUs.", "Our DFT code, r²SCAN single point with band energies (9 atoms, 384 k-points, bands at 432 k-points): 6 s on 16 vCPUs (AMD EPYC).", "Our DFT code, r²SCAN single point with density of states (9 atoms, 144 k-points, 1,152-point k-mesh for the density of states): 7 s on 16 vCPUs (Intel Xeon).", "Our DFT code, r²SCAN+SOC single point with density of states (9 atoms, 144 k-points, 1,152-point k-mesh for the density of states): 28 s on 16 vCPUs (Intel Xeon).", "Together these used 44 vCPU-minutes."]}}